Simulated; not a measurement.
{"formula": "SmCuO2", "space_group": "R-3m", "property": "surface energy and band edges", "of": {"face": "(1 1 -2 0)", "termination": "SmCuO2, with SmCuO2 at 1.83 Å beneath it as cut"}, "method": {"name": "r²SCAN on a slab, with HSE06 for the band edges that are marked so", "program": "our DFT code", "known_error": "In our tests on ten faces, ionisation energies were on average 0.4 eV off in HSE06 and 0.8 in r²SCAN, and up to 1.1 and 1.7 too low (MgO), and seven faces' affinities 0.3 and 0.4 eV off on average, and up to 0.9 and 1.2; the surface energy is untested."}, "notes": ["The band edges are the crystal's own, and leave out the face's states in the gap.", "The cut breaks 11.1 Sm–O (2.35 Å) bonds per nm², for the two new faces together.", "The band edges leave out the 4f levels of Sm, which may really lie in the gap and set the ionisation energy or the affinity.", "The slab is bare and stoichiometric. A learned potential (PET-OMat) chose its cut and starting positions, from which r²SCAN relaxed it, with its middle held. A reconstruction may have been missed.", "The remaining notes are on the crystal's structure and ground state.", "Sm is calculated as trivalent, with its 4f electrons held in the core, so their moment and levels are left out. Its PAW file is pslibrary's, regenerated with an added f projector that was set by agreement with VASP.", "r²SCAN binds monovalent Cu in oxides too weakly against divalent Cu and the metal, by about 0.1 eV for each Cu atom in our test against measurement. So it makes Cu₂O unstable against CuO and Cu, though the real one is stable. Sm's empty 4f level may really lie below the conduction band, and narrow the gap.", "r²SCAN puts Cu's and Ag's filled d levels too high, so such a compound's gap is typically 0.8 to 1.5 eV too narrow, and can close."], "values": {"surface_energy_J_per_m2": 1.05, "ionisation_energy_eV": 4.18, "electron_affinity_eV": 1.41, "ionisation_energy_hse06_eV": 4.81, "electron_affinity_hse06_eV": 1.02, "gap_at_face_eV": 2.27, "filled_surface_states_above_valence_top_eV": 0.5, "tensile_surface_stress_averaged_over_directions_N_per_m": -0.4, "outer_atoms_move_out_from_slab_middle_A": {"Sm": -0.18, "Cu": -0.18, "O": -0.13}}, "structure": {"cell": {"a": 3.664, "c": 17.006}, "sites": [["Sm", "3a", 0, 0, 0], ["Cu", "3b", 0, 0, 0.5], ["O", "6c", 0, 0, 0.3941]], "relaxed_in": "r²SCAN", "starting_structure": "a measured one from the Crystallography Open Database", "slab": {"atoms": 40, "thickness_A": 18.3, "surface_cell": {"a": 6.05, "b": 6.35, "gamma": 110.5}}}, "ground_state": {"method": "r²SCAN", "program": "our DFT code", "energy_above_hull_meV_per_atom": 35, "magnetic_order_without_4f_moments": "none"}, "run_times": {"this_property": ["The learned potential PET-OMat, first guess at the structure, which DFT may not use (4 atoms): 9 s on 4 vCPUs (Intel Xeon).", "The learned potential PET-OMat, screening and relaxations of candidate slabs, 3 runs (at most 128 atoms): from 43 s (1 face) to 3.8 min (12 faces) on 16 vCPUs (AMD EPYC), summing to 6.0 min.", "Our DFT code, r²SCAN relaxation in a fixed cell, 8 runs (cell with vacuum): from 9 s (20 atoms, 15 k-points, 5 steps) to 71 s (80 atoms, 10 k-points, 6 steps) on 16 vCPUs (AMD EPYC), summing to 5.0 min.", "Our DFT code, r²SCAN single point, 7 runs: from 7 s (4 atoms, 216 k-points) to 33 s (28 atoms, 16 k-points, cell with vacuum) on 4 vCPUs (AMD EPYC), summing to 2.0 min.", "Our DFT code, r²SCAN single point, 8 runs (cell with vacuum): from 12 s (28 atoms, 24 k-points) to 70 s (80 atoms, 12 k-points) on 16 vCPUs (AMD EPYC), summing to 4.4 min.", "Our DFT code, r²SCAN single point with band energies, 4 runs (cell with vacuum): from 23 s (28 atoms, 24 k-points, bands at 26 k-points) to 1.7 min (80 atoms, 12 k-points, bands at 21 k-points) on 16 vCPUs (AMD EPYC), summing to 4.4 min.", "Our DFT code, r²SCAN single point with band energies, 2 runs (4 atoms, bands at 1 k-point): 7 s (108 k-points) and 8 s (196 k-points) on 4 vCPUs (AMD EPYC).", "Our DFT code, HSE06 single point with band energies (4 atoms, 196 k-points, bands at 3 k-points): 46 s on 16 vCPUs (AMD EPYC).", "Our DFT code, HSE06 single point, 4 runs (cell with vacuum): from 3.0 min (20 atoms, 8 k-points) to 93 min (56 atoms, 4 k-points) on 16 vCPUs (AMD EPYC), summing to 3.1 h.", "Together these used 55 vCPU-hours.", "These runs were for 4 cuts of its faces together."]}}